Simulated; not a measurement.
{"formula": "CuZn2F8", "space_group": "P-1", "property": "refractive index and optical absorption", "method": {"name": "r²SCAN+rVV10 by independent particles, moved to HSE06's gap, without excitons, local fields, phonons or spin–orbit coupling", "program": "dft", "known_error": "We have no test on magnets, and in our tests on 54 other crystals with direct gaps over 1.2 eV, it missed the refractive index measured below the gap by 3% on average."}, "notes": ["HSE06 can hold up moments and open a false gap in a compound of more than divalent copper that is really a metal.", "The onsets share the error of HSE06's gap. In our tests on 44 magnetic insulators of 3d metals, HSE06 missed the measured gap, mostly an edge of absorption, by 0.7 eV on average, and was usually too wide.", "The remaining notes are on the crystal's structure and ground state.", "Without a U, the gap in r²SCAN+rVV10 of a compound with moments on an open d shell can be several times too narrow.", "r²SCAN+rVV10 can choose the wrong magnetic order, or give one to a crystal that really has none."], "caution": "Some of these results are doubtful; see the notes after them.", "values": {"refractive_index_at_long_wavelengths": 2.08, "electronic_permittivity": 4.32, "refractive_index_at_589_nm": 2.45, "refractive_index_at_589_nm_by_polarisation": {"at 29° from a": 1.88, "at 39° from c": 2.58, "at 29° from b": 2.8}, "birefringence_at_long_wavelengths": 0.36, "birefringence_at_589_nm": 0.919, "abbe_number": null, "onset_of_direct_absorption_at_1_per_μm_eV": 1.59, "onset_above_band_gap_eV": 0.05, "onset_of_direct_absorption_at_10_per_μm_eV": 1.68, "direct_absorption_at_589_nm_per_μm": 3.8, "efficiency_of_an_ideal_solar_cell_0.5_μm_thick_by_direct_absorption_percent": 29.5}, "structure": {"cell": {"a": 4.153, "b": 5.193, "c": 6.357, "alpha": 80.45, "beta": 67.91, "gamma": 82.72}, "sites": [["Cu", "1a", 0, 0, 0], ["Zn", "2i", 0.157, 0.5391, 0.7026], ["F", "2i", 0.2105, 0.6533, 0.0269], ["F", "2i", -0.0215, 0.9072, 0.7414], ["F", "2i", 0.319, 0.4128, 0.4058], ["F", "2i", 0.3775, 0.1563, 0.8224]], "relaxed_in": "r²SCAN+rVV10", "starting_structure": "a calculated one from the Alexandria database"}, "ground_state": {"method": "r²SCAN+rVV10", "program": "dft", "energy_above_hull_meV_per_atom": 114, "magnetic_order": "antiferromagnetic"}, "notes_on_the_results": {"notes": ["Every transition is moved up by 1.19 eV, which makes the least direct gap 1.58 eV, as in HSE06. The band gap in HSE06 is 1.55 eV, and without phonons nothing is absorbed between the two.", "The transition across r²SCAN+rVV10's least direct gap is forbidden or nearly so: its Kane energy 2|p|²/m is under 0.01 eV. No transition at that point up to 3.0 eV higher has a mean Kane energy of 1 eV.", "The polarisations' onsets lie close together: their spread, from where one reaches 1 per μm to where all do, is 0.06 eV.", "Up to 9 eV, the mean ε₂, smoothed by 0.1 eV, has 5 peaks, of which the lowest in energy and the most prominent are 2.3 at 1.8 eV, 3.8 at 2.4 eV, 4.0 at 3.1 eV and 3.7 at 3.7 eV.", "Light of 589 nm lies above the direct gap, so the index there is the real part of a complex one, which we haven't tested and which can change fast with the wavelength. The mean index rises by 0.2166 from 656 to 486 nm, for an Abbe number of 6.7, which doesn't count, since the crystal absorbs at or near those wavelengths.", "Sunlight (AM1.5G) offers 27.4 mA/cm² above the band gap of 1.55 eV, of which a film 500 nm thick on a mirror, with no reflection at its front, absorbs 25.6. With only the radiative loss of a perfect absorber with that gap, a film's efficiency would be 29.5%. That is as uncertain as the absorption near the edge.", "The shift exceeds the gap that it corrects, so the strength of the absorption near the edge is uncertain. Where that absorption is strong, the index is uncertain too, even at long wavelengths. In a magnet one shift for all transitions is crude, and those within an ion's own shell, which colour many such crystals, are missing.", "The remaining notes are on the crystal's structure and ground state.", "The crystal's relaxation moved far from the starting structure.", "The crystal's strongest bonds, judged by their lengths, formed layers before its relaxation, and now form a three-dimensional network."]}, "run_times": {"this_property": ["HSE06 single point with band energies (22 atoms, 36 k-points, bands at 7 k-points, spin-polarised): 56 s on 16 vCPUs (AMD EPYC).", "r²SCAN+rVV10 single point with independent-particle optics (22 atoms, 180 k-points, 90-point k-mesh for the optics, 157 bands, k·p interpolation between the k-points, spin-polarised): 71 s on 16 vCPUs (AMD EPYC).", "r²SCAN+rVV10 single point with independent-particle optics (22 atoms, 180 k-points, 1 k-point for the optics, 26 empty bands, spin-polarised): 59 s on 16 vCPUs (AMD EPYC).", "Together these used 50 vCPU-minutes."]}}